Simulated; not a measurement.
{"material": "amorphous SiO₂/largely crystalline HfO₂ with an oxide layer of 75% Ba and 25% La", "family": "dipole layers between amorphous silica and largely crystalline hafnia", "design": {"dopant": "Ba", "codopant": "La", "share": 25}, "added_cations_1e14_per_cm2": {"Ba": 5.44, "La": 1.81}, "method": "Learned potentials made this structure. NEP89 quenched the two films, and PET-MAD relaxed them, and then, with every mass set to 25 u, melted the middle of the stack at 5000 K, held it at 3200 K for 4.5 ps, cooled it to 1400 K in 9 ps and then to 100 K, and relaxed it. r²SCAN at 500 eV (PAW, Γ point, dipole correction) then relaxed it for up to 12 steps, towards 0.12 eV/Å. Atoms tagged 0 stayed where the potentials put them, and those tagged 2 moved as one body. The undoped stacks' and crystalline oxides' values were calculated beforehand in the DFT code, with the same PAW files. A threshold shift is the vacuum step of a blank, which is the same stack with a layer of HfO₂, less this stack's.", "check_against_measurements": "This method missed its check: for six elements, differences between mean shifts were 0.32 V off, where 0.25 was allowed and predicting no change gives 0.44. That supports a large change's direction, and not its size. The other quantities are unchecked. No measured shift was compared for Ba.", "limits": "There is no silicon channel, gate metal or fixed charge, and the layer was put at the interface by hand. The potentials have no explicit long-range electrostatics. PET-MAD's energies favour large dipoles more than r²SCAN's do, so it probably exaggerates differences between layers. The slab's free faces can set its gap. The melt's height is fixed by an assumed volume for each oxide, which the added thickness mostly repeats.", "note": "This is one small glass. Its step scatters from glass to glass by 0.6 to 1.2 V, depending on the layer, so only the mean of many is a prediction. A state's shares are as the DFT code divides it among the atoms, and another division would give other shares.", "zero_of_the_shifts": "The blank only adds HfO₂ to HfO₂, which should shift nothing, yet its vacuum step lies 0.26 ± 0.05 V from that of the stack with no layer, for an unknown cause. So the zero of these shifts is unsure by about that much, and those from the blank were mostly more negative than the measured ones.", "threshold_shift_of_all_cells_V": {"mean": -1.266, "standard_error": 0.076, "cells": 128, "mean_from_the_stack_with_no_layer": -1.001}, "r2SCAN": {"vacuum_step_hafnia_less_silica_eV": 0.078, "slab_gap_eV": 4.023, "highest_filled_state_shares": {"O": 0.96, "Si": 0.0, "Hf": 0.04, "Ba": 0.0, "La": 0.0}, "lowest_empty_state_shares": {"O": 0.62, "Si": 0.12, "Hf": 0.03, "Ba": 0.2, "La": 0.03}, "threshold_shift_V": -0.994, "largest_force_left_eV_per_angstrom": 0.089, "dopants": {"Ba": {"effective_coordination_number": 5.78, "oxygen_bond_angstrom": 2.759, "share_of_its_oxygens_on_Si": 0.75, "share_of_its_oxygens_on_Hf": 0.39}, "La": {"effective_coordination_number": 4.54, "oxygen_bond_angstrom": 2.395, "share_of_its_oxygens_on_Si": 0.0, "share_of_its_oxygens_on_Hf": 1.0}}, "Si_O_Si_bridges": 40, "oxygens_on_one_Si": 16, "O_O_bonds": 0}, "structure_from_the_learned_potentials": {"cell_angstrom": [10.5, 10.5, 30.0], "elements": "O O O O O O O O O O Si O O Si O Si O Si Si Si O O Si O Si Si O O O O O O O O O Si Si Si Si O O O O Si Si Si Si O O O O O O Si O Si Si Si O Si Si O O O Si O O O O O O O O O Hf O O Hf O O O O Hf Hf O Hf Hf O O O O O O O Hf Hf Hf O O O Hf O O O O Hf O O O O O Hf Hf O O O O Hf O O O Hf Hf O O Hf Hf O O O Hf O Hf O O Hf Hf O Hf O Hf O O O Ba Ba O O Ba O O O Ba Ba O O Ba La O La O", "tags": "11111101011001100110110011000111111010000000110010101101010001010100000021221212222211112112111112211221111222121222221121212211222221111121221111111111111111111", "positions_angstrom": [[0.821, 5.931, 12.95], [6.34, 6.079, 12.851], [9.245, 9.966, 10.763], [0.842, 1.066, 10.708], [9.264, 5.732, 11.482], [9.324, 7.801, 13.38], [4.453, 9.65, 6.883], [8.998, 1.967, 11.272], [8.537, 1.467, 6.434], [8.425, 7.571, 9.937], [5.125, 6.736, 12.066], [7.376, 3.233, 5.121], [0.946, 4.693, 7.123], [2.636, 0.171, 14.717], [5.705, 0.148, 10.679], [6.876, 3.673, 9.045], [5.668, 2.308, 6.646], [3.573, 2.739, 12.885], [1.581, 2.54, 10.605], [7.638, 4.477, 6.162], [7.444, 4.82, 10.055], [6.992, 2.14, 9.488], [7.037, 1.801, 5.906], [3.736, 7.984, 8.942], [1.032, 4.286, 12.936], [9.693, 0.993, 10.257], [4.227, 7.091, 6.535], [0.634, 2.072, 6.715], [2.06, 8.692, 7.016], [9.012, 5.556, 18.048], [10.463, 3.686, 13.991], [4.29, 5.929, 10.807], [2.14, 9.531, 13.684], [3.021, 2.319, 11.334], [0.241, 7.874, 11.22], [10.15, 5.696, 7.147], [9.709, 8.554, 10.14], [1.544, 3.213, 7.452], [5.978, 0.838, 9.294], [6.539, 0.26, 5.53], [0.088, 8.867, 8.849], [5.784, 6.479, 8.512], [7.687, 3.846, 7.66], [4.573, 2.698, 7.772], [8.157, 9.478, 17.388], [4.852, 7.018, 9.704], [0.469, 8.68, 7.267], [9.09, 5.178, 6.022], [5.637, 7.852, 10.863], [5.279, 3.87, 8.687], [3.811, 10.257, 15.758], [10.352, 9.984, 6.491], [3.067, 1.455, 13.798], [9.649, 6.859, 17.291], [9.738, 0.863, 8.621], [10.098, 6.862, 12.361], [5.798, 6.813, 6.904], [8.639, 5.946, 9.986], [4.536, 1.378, 8.728], [9.944, 0.983, 7.021], [3.575, 8.362, 7.353], [2.595, 4.025, 13.31], [6.461, 5.6, 6.076], [1.214, 0.52, 15.501], [6.073, 9.755, 6.746], [5.105, 2.988, 12.963], [9.519, 5.755, 8.64], [6.605, 8.215, 6.594], [3.15, 3.108, 7.112], [6.627, 10.364, 8.162], [1.504, 2.949, 9.04], [10.481, 7.232, 6.75], [4.606, 1.338, 23.061], [1.537, 5.046, 18.843], [1.103, 8.059, 24.451], [1.101, 9.313, 22.868], [6.026, 8.039, 20.99], [6.352, 5.475, 23.35], [9.896, 5.187, 21.087], [1.106, 6.588, 23.063], [6.352, 4.1, 24.821], [8.099, 9.315, 22.868], [9.853, 5.476, 23.351], [4.605, 2.808, 24.452], [3.024, 5.522, 21.134], [0.603, 1.007, 17.308], [10.128, 4.236, 15.919], [4.148, 2.93, 19.503], [8.102, 6.591, 23.061], [9.9, 2.52, 17.001], [4.385, 0.073, 18.864], [1.106, 4.062, 22.871], [0.306, 7.602, 18.131], [4.054, 8.068, 19.391], [2.249, 6.962, 18.787], [0.113, 9.051, 19.726], [2.771, 1.422, 19.6], [2.855, 1.66, 24.878], [2.852, 4.101, 24.829], [6.555, 6.288, 18.98], [8.182, 5.406, 19.948], [9.848, 1.661, 24.878], [2.855, 6.912, 24.879], [3.097, 0.228, 21.228], [7.242, 9.626, 18.726], [4.985, 6.372, 20.236], [8.406, 7.888, 16.938], [6.352, 9.352, 24.826], [8.103, 1.343, 23.052], [4.603, 6.59, 23.059], [1.356, 0.016, 18.944], [9.85, 0.225, 23.352], [3.148, 3.987, 17.596], [6.352, 6.909, 24.878], [9.853, 6.911, 24.877], [4.609, 9.314, 22.866], [4.6, 4.063, 22.87], [2.852, 0.226, 23.351], [8.922, 7.708, 20.081], [1.399, 2.592, 20.398], [1.102, 1.338, 23.068], [4.646, 9.583, 20.671], [4.604, 8.059, 24.45], [9.54, 10.204, 20.98], [2.853, 9.352, 24.82], [8.103, 2.809, 24.447], [4.314, 9.099, 17.338], [6.369, 5.234, 21.239], [8.103, 4.067, 22.865], [6.358, 1.658, 24.875], [8.102, 8.06, 24.452], [9.851, 4.103, 24.822], [6.355, 0.223, 23.35], [2.69, 8.055, 17.136], [9.631, 10.072, 17.835], [1.264, 4.474, 20.743], [7.768, 9.166, 20.722], [3.986, 5.729, 18.483], [1.103, 2.811, 24.455], [7.523, 3.582, 19.478], [2.854, 5.473, 23.355], [9.848, 9.352, 24.823], [10.257, 6.277, 15.92], [8.095, 4.234, 15.665], [10.222, 10.357, 13.305], [7.48, 3.707, 12.804], [1.571, 7.942, 20.342], [1.8, 4.479, 16.222], [2.475, 6.911, 14.821], [6.281, 0.246, 21.169], [0.808, 3.698, 11.442], [4.23, 7.621, 13.051], [7.122, 2.209, 17.119], [3.535, 9.836, 11.319], [2.283, 2.096, 17.689], [5.476, 7.837, 16.368], [6.816, 8.417, 14.207], [5.916, 2.853, 20.946], [4.923, 3.896, 16.698], [6.355, 5.674, 16.832], [7.592, 10.259, 16.098]]}, "structure_after_r2SCAN": {"cell_angstrom": [10.5, 10.5, 30.0], "elements": "O O O O O O O O O O Si O O Si O Si O Si Si Si O O Si O Si Si O O O O O O O O O Si Si Si Si O O O O Si Si Si Si O O O O O O Si O Si Si Si O Si Si O O O Si O O O O O O O O O Hf O O Hf O O O O Hf Hf O Hf Hf O O O O O O O Hf Hf Hf O O O Hf O O O O Hf O O O O O Hf Hf O O O O Hf O O O Hf Hf O O Hf Hf O O O Hf O Hf O O Hf Hf O Hf O Hf O O O Ba Ba O O Ba O O O Ba Ba O O Ba La O La O", "tags": "11111101011001100110110011000111111010000000110010101101010001010100000021221212222211112112111112211221111222121222221121212211222221111121221111111111111111111", "positions_angstrom": [[0.862, 5.928, 12.876], [6.263, 6.167, 12.975], [9.303, 9.954, 10.796], [0.885, 1.064, 10.687], [9.261, 5.726, 11.466], [9.303, 7.832, 13.259], [4.453, 9.65, 6.883], [9.017, 1.955, 11.258], [8.537, 1.467, 6.434], [8.435, 7.584, 9.93], [5.14, 6.816, 12.054], [7.376, 3.233, 5.121], [0.946, 4.693, 7.123], [2.713, 0.285, 14.5], [5.704, 0.139, 10.678], [6.876, 3.673, 9.045], [5.668, 2.308, 6.646], [3.698, 2.807, 12.679], [1.598, 2.548, 10.585], [7.638, 4.477, 6.162], [7.438, 4.838, 10.038], [6.994, 2.137, 9.47], [7.037, 1.801, 5.906], [3.736, 7.984, 8.942], [1.115, 4.29, 12.899], [9.735, 0.973, 10.268], [4.227, 7.091, 6.535], [0.634, 2.072, 6.715], [2.06, 8.692, 7.016], [9.308, 5.71, 17.684], [10.577, 3.686, 13.966], [4.28, 5.995, 10.827], [2.097, 9.621, 13.561], [3.098, 2.387, 11.159], [0.298, 7.807, 11.146], [10.15, 5.696, 7.147], [9.735, 8.542, 10.153], [1.544, 3.213, 7.452], [5.978, 0.838, 9.294], [6.539, 0.26, 5.53], [0.088, 8.867, 8.849], [5.784, 6.479, 8.512], [7.687, 3.846, 7.66], [4.573, 2.698, 7.772], [8.457, 9.693, 17.001], [4.875, 7.04, 9.706], [0.469, 8.68, 7.267], [9.09, 5.178, 6.022], [5.773, 7.822, 10.813], [5.279, 3.87, 8.687], [3.923, 10.367, 15.49], [10.352, 9.984, 6.491], [3.261, 1.452, 13.505], [9.889, 7.071, 16.973], [9.738, 0.863, 8.621], [10.128, 6.859, 12.322], [5.798, 6.813, 6.904], [8.637, 5.959, 9.98], [4.536, 1.378, 8.728], [9.944, 0.983, 7.021], [3.575, 8.362, 7.353], [2.701, 4.046, 13.167], [6.461, 5.6, 6.076], [1.36, 0.811, 15.276], [6.073, 9.755, 6.746], [5.225, 3.094, 12.715], [9.519, 5.755, 8.64], [6.605, 8.215, 6.594], [3.15, 3.108, 7.112], [6.627, 10.364, 8.162], [1.504, 2.949, 9.04], [10.481, 7.232, 6.75], [4.828, 1.505, 22.698], [1.71, 5.197, 18.498], [1.325, 8.226, 24.088], [1.323, 9.48, 22.505], [6.278, 8.191, 20.567], [6.574, 5.641, 22.988], [10.116, 5.361, 20.734], [1.328, 6.754, 22.7], [6.574, 4.266, 24.458], [8.322, 9.482, 22.505], [10.075, 5.643, 22.988], [4.827, 2.974, 24.09], [3.228, 5.701, 20.735], [0.83, 1.266, 17.112], [10.265, 4.429, 15.851], [4.545, 3.064, 19.167], [8.325, 6.757, 22.698], [10.077, 2.751, 16.952], [4.649, 0.206, 18.523], [1.328, 4.228, 22.508], [0.54, 7.785, 17.836], [4.269, 8.205, 19.054], [2.451, 7.09, 18.52], [0.381, 9.258, 19.391], [3.118, 1.609, 19.267], [3.077, 1.826, 24.516], [3.075, 4.267, 24.466], [6.789, 6.384, 18.534], [8.425, 5.599, 19.595], [10.07, 1.828, 24.515], [3.077, 7.078, 24.516], [3.341, 0.397, 20.878], [7.527, 9.921, 18.315], [5.251, 6.504, 19.801], [8.651, 8.088, 16.631], [6.574, 9.518, 24.463], [8.326, 1.51, 22.689], [4.825, 6.756, 22.696], [1.631, 0.214, 18.654], [10.073, 0.392, 22.989], [3.384, 4.158, 17.224], [6.574, 7.075, 24.515], [10.075, 7.078, 24.514], [4.831, 9.481, 22.503], [4.822, 4.229, 22.507], [3.075, 0.392, 22.988], [9.116, 7.88, 19.698], [1.72, 2.762, 20.039], [1.324, 1.504, 22.705], [4.865, 9.712, 20.345], [4.827, 8.226, 24.088], [9.754, 10.399, 20.611], [3.075, 9.519, 24.457], [8.325, 2.976, 24.084], [4.482, 9.222, 17.051], [6.634, 5.432, 20.863], [8.325, 4.234, 22.502], [6.58, 1.825, 24.512], [8.324, 8.226, 24.089], [10.074, 4.269, 24.459], [6.577, 0.389, 22.987], [2.881, 8.155, 16.851], [9.936, 10.242, 17.469], [1.484, 4.623, 20.4], [8.003, 9.358, 20.344], [4.189, 5.882, 18.1], [1.325, 2.977, 24.092], [7.836, 3.741, 19.181], [3.076, 5.639, 22.992], [10.07, 9.519, 24.46], [10.488, 6.475, 15.606], [8.253, 4.352, 15.44], [10.106, 10.407, 13.478], [7.609, 3.786, 12.778], [1.801, 8.14, 20.042], [1.988, 4.641, 15.921], [2.557, 7.016, 14.62], [6.501, 0.395, 20.806], [0.823, 3.685, 11.422], [4.251, 7.859, 12.885], [7.24, 2.349, 16.992], [3.403, 9.909, 11.215], [2.584, 2.27, 17.372], [5.712, 8.103, 16.011], [6.712, 8.859, 13.777], [6.281, 3.01, 20.681], [5.131, 4.075, 16.287], [6.556, 5.884, 16.324], [7.997, 10.466, 15.649]]}, "run_times": ["melt and quench of 2 cells with the learned potential PET-MAD, 64 runs (161 atoms): 2,527 to 5,559 s each on 4 vCPUs (AMD EPYC, Intel Xeon).", "r²SCAN relaxation, 128 runs (161 atoms): 138 to 1,475 s each on 16 vCPUs (AMD EPYC, Intel Xeon).", "HSE06 single point, 4 runs (161 atoms): 414 to 770 s each on 16 vCPUs (AMD EPYC, Intel Xeon)."]}